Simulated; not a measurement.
{"material": "amorphous SiO₂/largely crystalline HfO₂ with an oxide layer of Bi, at 3.6×10¹⁴ cations/cm²", "family": "thinner and thicker dipole layers between amorphous silica and largely crystalline hafnia", "design": {"dopant": "Bi", "codopant": null, "share": 50, "cations": 4}, "added_cations_1e14_per_cm2": {"Bi": 3.63}, "method": "Learned potentials made this structure. NEP89 quenched the two films, and PET-MAD relaxed them, and then, with every mass set to 25 u, melted the middle of the stack at 5000 K, held it at 3200 K for 4.5 ps, cooled it to 1400 K in 9 ps and then to 100 K, and relaxed it. r²SCAN at 500 eV (PAW, Γ point, dipole correction) then relaxed it for up to 12 steps, towards 0.12 eV/Å. Atoms tagged 0 stayed where the potentials put them, and those tagged 2 moved as one body. The undoped stacks' and crystalline oxides' values were calculated beforehand in the DFT code, with the same PAW files. A threshold shift is the vacuum step of a blank, which is the same stack with a layer of HfO₂, less this stack's. The blank's layer has as many cations as this one. What HSE06 adds to the blank is taken from a blank with eight. No cell was tested for whether bonds still join the silica to the hafnia.", "check_against_measurements": "At this dose the method failed its check. With La, Al and Y, mean shifts from the blank were 0.165 V off, where predicting no shift gives 0.166, though the three came out in the measured order. From the stack with no layer, which wasn't the check's zero, they were 0.05 V off. The measured values were interpolated or scaled from other doses, and the other elements and quantities are unchecked at this one. No measured shift was compared for Bi.", "limits": "There is no silicon channel, gate metal or fixed charge, and the layer was put at the interface by hand. The potentials have no explicit long-range electrostatics. PET-MAD's energies favour large dipoles more than r²SCAN's do, so it probably exaggerates differences between layers. The slab's free faces can set its gap. The melt's height is fixed by an assumed volume for each oxide, which the added thickness mostly repeats.", "note": "This is one small glass. Its step scatters from glass to glass by 0.6 to 1.2 V, depending on the layer, so only the mean of many is a prediction. A state's shares are as the DFT code divides it among the atoms, and another division would give other shares.", "zero_of_the_shifts": "The blank only adds HfO₂ to HfO₂, which should shift nothing, yet its vacuum step lies 0.21 ± 0.05 V from that of the stack with no layer, for an unknown cause. So the zero of these shifts is unsure by about that much, and those from the blank were mostly more negative than the measured ones.", "threshold_shift_of_all_cells_V": {"mean": -0.483, "standard_error": 0.069, "cells": 128, "mean_from_the_stack_with_no_layer": -0.269}, "r2SCAN": {"vacuum_step_hafnia_less_silica_eV": -1.046, "slab_gap_eV": 3.699, "highest_filled_state_shares": {"O": 0.86, "Si": 0.0, "Hf": 0.04, "Bi": 0.1}, "lowest_empty_state_shares": {"O": 0.44, "Si": 0.01, "Hf": 0.08, "Bi": 0.46}, "threshold_shift_V": -0.615, "largest_force_left_eV_per_angstrom": 0.092, "dopants": {"Bi": {"effective_coordination_number": 3.83, "oxygen_bond_angstrom": 2.202, "share_of_its_oxygens_on_Si": 0.25, "share_of_its_oxygens_on_Hf": 0.75}}, "Si_O_Si_bridges": 45, "oxygens_on_one_Si": 6, "O_O_bonds": 0}, "structure_from_the_learned_potentials": {"cell_angstrom": [10.5, 10.5, 28.0], "elements": "O Si O O O O Si O O O Si O O O Si O O Si O Si O Si O O O Si O Si Si O Si Si O O O O Si O O O O O Si O O O O O Si Si Si Si O O O O O O O O Si O O Si Si Si O O Si O Si O O Hf O Hf Hf Hf Hf O Hf O Hf Hf O O Hf O Hf O Hf O Hf O O Hf O O O Hf O Hf O O O O O O O O O O Hf O O O O O O O O O O O Hf Hf Hf O Hf O O Hf O O O O Hf O Hf O Hf O O O Bi O O O Bi O Bi O Bi O", "tags": "0101000010011010010001010111010000100011110111101101010110111110100100111122112212211212121122221111122122211221212221111222122111121211122221211111111111", "positions_angstrom": [[2.121, 7.28, 5.144], [6.42, 8.623, 9.838], [10.264, 1.556, 7.879], [6.082, 4.134, 12.967], [2.691, 8.242, 7.634], [8.355, 8.876, 6.699], [4.831, 10.38, 6.028], [0.05, 10.174, 5.919], [6.065, 1.573, 12.067], [6.27, 8.581, 8.267], [0.687, 0.964, 6.656], [1.594, 9.448, 11.208], [1.615, 2.669, 9.715], [10.127, 7.461, 5.516], [0.918, 7.983, 11.238], [0.096, 8.623, 7.931], [5.405, 4.219, 6.294], [5.013, 6.105, 10.013], [1.073, 3.748, 7.484], [0.381, 2.865, 8.639], [3.674, 9.359, 5.45], [8.454, 2.863, 10.408], [3.021, 3.514, 5.621], [7.766, 7.895, 10.363], [0.8, 4.905, 5.16], [4.306, 6.517, 14.176], [2.652, 9.591, 17.085], [5.104, 2.805, 12.554], [0.868, 6.426, 5.728], [3.992, 3.07, 11.388], [1.425, 3.586, 5.909], [3.498, 0.993, 8.251], [4.831, 1.484, 5.554], [4.603, 10.494, 7.62], [6.433, 10.182, 10.298], [6.742, 6.724, 6.537], [9.913, 8.779, 6.469], [4.023, 2.496, 7.853], [3.337, 0.534, 9.804], [1.73, 4.223, 11.763], [7.543, 8.987, 12.733], [8.282, 3.959, 11.577], [6.857, 8.356, 6.781], [3.529, 5.748, 10.562], [1.676, 6.918, 12.201], [9.606, 3.437, 9.448], [6.206, 5.373, 10.792], [1.055, 6.288, 7.347], [2.59, 5.608, 11.89], [7.146, 5.024, 12.029], [1.317, 7.613, 8.237], [8.289, 7.819, 11.915], [0.813, 2.128, 5.506], [9.904, 8.05, 11.797], [2.126, 0.716, 7.398], [4.008, 9.909, 12.182], [2.13, 1.4, 11.92], [6.137, 9.443, 5.785], [7.009, 2.393, 9.725], [1.183, 7.295, 9.792], [2.822, 0.024, 11.301], [8.575, 1.357, 11.138], [3.451, 5.51, 13.236], [5.452, 5.758, 6.908], [6.955, 1.108, 10.787], [3.242, 7.932, 6.116], [4.287, 6.706, 6.301], [5.148, 7.714, 10.29], [4.372, 2.923, 6.31], [5.309, 5.519, 8.514], [2.352, 2.83, 11.176], [7.647, 3.458, 15.167], [0.891, 0.025, 15.384], [5.725, 3.502, 15.373], [2.541, 3.384, 20.834], [4.291, 4.799, 21.32], [4.275, 5.841, 17.506], [9.525, 3.156, 18.637], [4.291, 10.046, 21.334], [6.045, 5.911, 21.04], [6.054, 8.398, 18.698], [9.54, 3.381, 20.838], [0.791, 4.796, 21.32], [2.552, 8.363, 18.78], [0.801, 4.492, 19.254], [2.541, 0.659, 21.038], [9.604, 8.375, 18.728], [4.29, 8.672, 22.806], [0.808, 0.532, 17.354], [7.787, 3.423, 22.793], [4.255, 0.576, 17.568], [5.523, 7.172, 13.334], [9.542, 2.13, 22.422], [2.54, 8.632, 20.85], [4.288, 3.427, 22.791], [0.792, 10.044, 21.334], [9.515, 9.797, 17.317], [7.869, 7.278, 18.787], [0.719, 2.023, 18.857], [0.857, 5.763, 17.682], [7.981, 6.316, 12.542], [7.793, 4.796, 21.324], [0.791, 6.23, 22.851], [7.758, 9.744, 19.183], [4.292, 0.988, 22.851], [6.038, 3.386, 20.836], [6.039, 8.634, 20.851], [5.879, 4.453, 17.228], [7.802, 4.488, 19.091], [0.792, 0.986, 22.852], [0.794, 3.425, 22.791], [0.844, 7.215, 19.13], [2.541, 7.377, 22.43], [4.301, 4.535, 19.178], [7.797, 6.23, 22.854], [9.541, 0.653, 21.043], [6.043, 0.659, 21.04], [7.748, 0.56, 15.318], [9.83, 4.47, 17.17], [2.574, 1.665, 17.196], [0.888, 9.784, 19.096], [9.542, 5.909, 21.036], [9.539, 8.63, 20.849], [4.291, 6.232, 22.85], [6.018, 3.146, 18.738], [7.79, 10.044, 21.336], [6.042, 2.134, 22.421], [4.322, 1.966, 19.038], [2.519, 3.101, 18.723], [4.239, 9.789, 19.177], [4.708, 5.45, 15.357], [2.542, 2.135, 22.42], [5.595, 1.994, 16.804], [2.54, 5.911, 21.035], [2.466, 7.004, 17.109], [9.918, 7.112, 17.038], [7.815, 0.395, 17.333], [7.792, 0.985, 22.856], [9.543, 7.377, 22.43], [0.791, 8.672, 22.806], [6.043, 7.38, 22.431], [4.251, 7.251, 19.012], [7.786, 8.671, 22.807], [5.889, 7.098, 17.151], [7.897, 5.865, 17.164], [3.594, 7.916, 14.688], [4.604, 2.463, 14.042], [9.634, 1.806, 16.873], [1.622, 8.524, 15.374], [7.728, 1.983, 18.607], [9.111, 1.96, 14.772], [5.996, 9.888, 17.254], [5.571, 9.278, 13.579], [2.533, 4.509, 17.284]]}, "structure_after_r2SCAN": {"cell_angstrom": [10.5, 10.5, 28.0], "elements": "O Si O O O O Si O O O Si O O O Si O O Si O Si O Si O O O Si O Si Si O Si Si O O O O Si O O O O O Si O O O O O Si Si Si Si O O O O O O O O Si O O Si Si Si O O Si O Si O O Hf O Hf Hf Hf Hf O Hf O Hf Hf O O Hf O Hf O Hf O Hf O O Hf O O O Hf O Hf O O O O O O O O O O Hf O O O O O O O O O O O Hf Hf Hf O Hf O O Hf O O O O Hf O Hf O Hf O O O Bi O O O Bi O Bi O Bi O", "tags": "0101000010011010010001010111010000100011110111101101010110111110100100111122112212211212121122221111122122211221212221111222122111121211122221211111111111", "positions_angstrom": [[2.121, 7.28, 5.144], [6.41, 8.644, 9.838], [10.264, 1.556, 7.879], [6.108, 4.149, 12.96], [2.691, 8.242, 7.634], [8.355, 8.876, 6.699], [4.831, 10.38, 6.028], [0.05, 10.174, 5.919], [6.104, 1.586, 12.083], [6.27, 8.581, 8.267], [0.687, 0.964, 6.656], [1.669, 9.415, 11.257], [1.605, 2.671, 9.73], [10.127, 7.461, 5.516], [0.937, 7.979, 11.248], [0.096, 8.623, 7.931], [5.405, 4.219, 6.294], [4.997, 6.119, 10.004], [1.073, 3.748, 7.484], [0.381, 2.865, 8.639], [3.674, 9.359, 5.45], [8.451, 2.886, 10.387], [3.021, 3.514, 5.621], [7.76, 7.919, 10.35], [0.8, 4.905, 5.16], [4.326, 6.551, 14.207], [2.639, 9.582, 17.108], [5.132, 2.817, 12.557], [0.868, 6.426, 5.728], [4.03, 3.061, 11.372], [1.425, 3.586, 5.909], [3.498, 0.993, 8.251], [4.831, 1.484, 5.554], [4.603, 10.494, 7.62], [6.441, 10.209, 10.283], [6.742, 6.724, 6.537], [9.913, 8.779, 6.469], [4.023, 2.496, 7.853], [3.352, 0.534, 9.802], [1.778, 4.197, 11.804], [7.556, 9.017, 12.715], [8.285, 3.995, 11.54], [6.857, 8.356, 6.781], [3.505, 5.75, 10.525], [1.632, 6.863, 12.198], [9.599, 3.454, 9.422], [6.184, 5.408, 10.803], [1.055, 6.288, 7.347], [2.61, 5.604, 11.883], [7.15, 5.05, 12.014], [1.317, 7.613, 8.237], [8.302, 7.851, 11.892], [0.813, 2.128, 5.506], [9.914, 8.096, 11.774], [2.126, 0.716, 7.398], [4.094, 9.929, 12.173], [2.176, 1.385, 11.921], [6.137, 9.443, 5.785], [7.0, 2.417, 9.722], [1.191, 7.314, 9.792], [2.882, 0.014, 11.311], [8.588, 1.385, 11.115], [3.545, 5.568, 13.178], [5.452, 5.758, 6.908], [6.967, 1.13, 10.782], [3.242, 7.932, 6.116], [4.287, 6.706, 6.301], [5.136, 7.729, 10.287], [4.372, 2.923, 6.31], [5.309, 5.519, 8.514], [2.387, 2.815, 11.176], [7.624, 3.408, 15.18], [0.896, 0.038, 15.416], [5.714, 3.497, 15.405], [2.552, 3.354, 20.869], [4.302, 4.768, 21.355], [4.271, 5.834, 17.538], [9.519, 3.148, 18.671], [4.302, 10.016, 21.368], [6.056, 5.88, 21.074], [6.048, 8.39, 18.735], [9.551, 3.351, 20.873], [0.802, 4.766, 21.355], [2.555, 8.346, 18.815], [0.81, 4.473, 19.285], [2.552, 0.628, 21.072], [9.611, 8.363, 18.765], [4.301, 8.642, 22.84], [0.808, 0.531, 17.395], [7.798, 3.393, 22.828], [4.255, 0.571, 17.612], [5.617, 7.202, 13.478], [9.553, 2.1, 22.457], [2.551, 8.602, 20.885], [4.298, 3.396, 22.826], [0.803, 10.014, 21.368], [9.526, 9.792, 17.358], [7.872, 7.262, 18.821], [0.707, 2.009, 18.887], [0.864, 5.755, 17.722], [8.003, 6.342, 12.5], [7.804, 4.766, 21.358], [0.802, 6.2, 22.886], [7.766, 9.724, 19.206], [4.302, 0.957, 22.885], [6.049, 3.356, 20.871], [6.05, 8.604, 20.885], [5.89, 4.458, 17.248], [7.799, 4.474, 19.124], [0.803, 0.956, 22.887], [0.805, 3.395, 22.826], [0.857, 7.187, 19.182], [2.552, 7.347, 22.464], [4.311, 4.513, 19.204], [7.808, 6.2, 22.888], [9.552, 0.623, 21.077], [6.054, 0.629, 21.074], [7.743, 0.514, 15.342], [9.825, 4.474, 17.217], [2.575, 1.659, 17.254], [0.898, 9.766, 19.124], [9.553, 5.878, 21.07], [9.55, 8.6, 20.883], [4.302, 6.202, 22.884], [6.011, 3.143, 18.769], [7.801, 10.014, 21.37], [6.052, 2.104, 22.455], [4.336, 1.942, 19.085], [2.52, 3.088, 18.763], [4.239, 9.763, 19.207], [4.658, 5.458, 15.385], [2.553, 2.105, 22.454], [5.563, 2.0, 16.817], [2.551, 5.881, 21.07], [2.467, 7.006, 17.134], [9.944, 7.126, 17.085], [7.823, 0.378, 17.367], [7.802, 0.955, 22.89], [9.554, 7.347, 22.464], [0.802, 8.642, 22.84], [6.054, 7.349, 22.466], [4.245, 7.224, 19.053], [7.797, 8.64, 22.842], [5.88, 7.101, 17.188], [7.9, 5.869, 17.19], [3.562, 7.933, 14.669], [4.606, 2.481, 14.035], [9.624, 1.8, 16.897], [1.599, 8.53, 15.405], [7.715, 1.976, 18.62], [9.102, 1.926, 14.79], [5.996, 9.89, 17.299], [5.625, 9.314, 13.619], [2.536, 4.496, 17.324]]}, "run_times": ["melt and quench of 2 cells with the learned potential PET-MAD, 64 runs (154 atoms): 1,754 to 5,091 s each on 4 vCPUs (AMD EPYC, Intel Xeon).", "r²SCAN relaxation, 128 runs (154 atoms): 95 to 1,143 s each on 16 vCPUs (AMD EPYC, Intel Xeon).", "HSE06 single point, 4 runs (154 atoms): 344 to 1,081 s each on 16 vCPUs (AMD EPYC, Intel Xeon)."]}